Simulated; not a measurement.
{"formula": "Na2Ga2GeSe6", "space_group": "Fdd2", "property": "surface energy and band edges", "of": {"face": "(1 3 1)", "terminations": ["Na, with Se at 0.13 Å, Na at 0.29 Å and Na at 0.41 Å beneath it as cut", "Se, with Se at 0.27 Å and Ga at 0.58 Å beneath it as cut"]}, "method": {"name": "r²SCAN+rVV10 on a slab", "program": "dft"}, "notes": ["The cut breaks 8.6 Na–Se (2.91 to 3.72 Å) and 3.4 Ga–Se (2.41 to 2.44 Å) bonds per nm², for the two new faces together.", "The slab's two sides differ, so its energy and stress are their means, and any pair of numbers is in the order of the terminations.", "The slab is bare and stoichiometric. A learned potential (PET-OMat) chose its cut and starting positions, from which r²SCAN+rVV10 relaxed it, with its middle held.", "The remaining notes are on the crystal's structure and ground state.", "The gap in r²SCAN+rVV10 is typically 20 to 30% too narrow, by our tests."], "caution": "Some of these results are doubtful; see the notes after them.", "structure": {"cell": {"a": 13.199, "b": 23.62, "c": 7.531}, "sites": [["Na", "16b", 0.084, 0.2042, 0], ["Ga", "16b", 0.1112, 0.1164, 0.538], ["Ge", "8a", 0, 0, 0.2481], ["Se", "16b", 0.0459, 0.4223, 0.5705], ["Se", "16b", 0.0621, 0.3594, 0.0773], ["Se", "16b", 0.1078, 0.2716, 0.6759]], "relaxed_in": "r²SCAN+rVV10", "starting_structure": "a calculated one from the Materials Cloud three-dimensional crystals database, as copied in the data set Massive Atomic Diversity", "slab": {"atoms": 66, "thickness_A": 15.1, "surface_cell": {"a": 7.6, "b": 15.48, "gamma": 97.4}}}, "values": {"mean_surface_energy_J_per_m2": null, "ionisation_energy_eV": null, "electron_affinity_eV": null}, "ground_state": {"method": "r²SCAN+rVV10", "program": "dft", "energy_above_hull_meV_per_atom": 0, "magnetic_order": "none"}, "notes_on_the_results": {"notes": ["More than 3.5 Å below the face, neighbouring atoms move 0.5 Å against each other as the slab relaxes, so it may no longer be a piece of this crystal. So its figures are unreliable, and none is given as a value."], "on_the_method": {"known_error": "None applies, since it gives no value."}}, "run_times": {"this_property": ["The learned potential PET-OMat, first guess at the structure, which DFT may not use (22 atoms): 8 s on 4 vCPUs (AMD EPYC).", "The learned potential PET-OMat, screening and relaxations of candidate slabs, 6 runs: from 69 s (at most 128 atoms, 1 face) to 7.4 min (at most 128 atoms, 13 faces) on 16 vCPUs, summing to 17 min.", "r²SCAN+rVV10 single point, 37 runs: from 20 s (22 atoms, 24 k-points) to 17 min (132 atoms, 20 k-points, cell with vacuum) on 16 vCPUs, summing to 2.4 h.", "r²SCAN+rVV10 single point, 4 runs (22 atoms): from 45 s (24 k-points) to 91 s (30 k-points) on 4 vCPUs (Intel Xeon), summing to 4.4 min.", "r²SCAN+rVV10 relaxation in a fixed cell, 8 runs (6 k-points, cell with vacuum): from 81 s (44 atoms, 8 steps) to 5.4 min (88 atoms, 8 steps) on 16 vCPUs (Intel Xeon), summing to 25 min.", "r²SCAN+rVV10 single point with band energies, 3 runs (6 k-points, bands at 17 k-points, cell with vacuum): from 2.9 min (66 atoms) to 7.9 min (88 atoms) on 16 vCPUs (Intel Xeon), summing to 16 min.", "r²SCAN+rVV10 single point with band energies, 2 runs (22 atoms, bands at 1 k-point): 35 s (12 k-points) and 38 s (15 k-points) on 4 vCPUs (Intel Xeon).", "HSE06 single point with band energies (22 atoms, 15 k-points, bands at 1 k-point): 60 s on 16 vCPUs (Intel Xeon).", "HSE06 single point (44 atoms, 2 k-points, cell with vacuum): 97 s on 16 vCPUs (Intel Xeon).", "Together these used 55 vCPU-hours.", "These runs were for 10 cuts of its faces together."]}}